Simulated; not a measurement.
{"material": "amorphous SiO₂/largely crystalline HfO₂ with an oxide layer of 75% Y and 25% Eu", "family": "dipole layers between amorphous silica and largely crystalline hafnia", "design": {"dopant": "Y", "codopant": "Eu", "share": 25}, "added_cations_1e14_per_cm2": {"Eu": 1.81, "Y": 5.44}, "method": "Learned potentials made this structure. NEP89 quenched the two films, and PET-MAD relaxed them, and then, with every mass set to 25 u, melted the middle of the stack at 5000 K, held it at 3200 K for 4.5 ps, cooled it to 1400 K in 9 ps and then to 100 K, and relaxed it. r²SCAN in VASP at 420 eV (PAW, Γ point, dipole correction) then relaxed it for up to 12 steps, towards 0.12 eV/Å. Atoms tagged 0 stayed where the potentials put them, and those tagged 2 moved as one body. A threshold shift is the vacuum step of a blank, which is the same stack with a layer of HfO₂, less this stack's. The learned potential is poor for open 4f shells, so it melted Y in place of Eu, and only the DFT relaxation tells the two apart. There Eu is trivalent, with its 4f electrons held in the core, so their levels are left out of the gap. Our DFT code has no PAW file of Eu, Gd or Yb with 4f in the core, so VASP calculated these cells. The undoped ones are our DFT code's.", "check_against_measurements": "This method missed its check: for six elements, differences between mean shifts were 0.32 V off, where 0.25 was allowed and predicting no change gives 0.44. That supports a large change's direction, and not its size. The other quantities are unchecked. No measured shift was compared for Eu. Measured with Y alone, in other stacks: −0.14 V for 0.1 nm of its oxide, and −0.22 V for 0.7 nm (Zheng et al., IEEE Transactions on Electron Devices, 2022).", "limits": "There is no silicon channel, gate metal or fixed charge, and the layer was put at the interface by hand. The potentials have no explicit long-range electrostatics. PET-MAD's energies favour large dipoles more than r²SCAN's do, so it probably exaggerates differences between layers. The slab's free faces can set its gap. The melt's height is fixed by an assumed volume for each oxide, which the added thickness mostly repeats.", "note": "This is one small glass. Its step scatters from glass to glass by 0.6 to 1.2 V, depending on the layer, so only the mean of many is a prediction. A state's shares are of its weight inside VASP's PAW spheres, and another division would give other shares.", "zero_of_the_shifts": "The blank only adds HfO₂ to HfO₂, which should shift nothing, yet its vacuum step lies 0.26 ± 0.05 V from that of the stack with no layer, for an unknown cause. So the zero of these shifts is unsure by about that much, and those from the blank were mostly more negative than the measured ones.", "threshold_shift_of_all_cells_V": {"mean": -0.601, "standard_error": 0.073, "cells": 128, "mean_from_the_stack_with_no_layer": -0.336}, "r2SCAN": {"vacuum_step_hafnia_less_silica_eV": -0.876, "slab_gap_eV": 4.084, "highest_filled_state_shares": {"O": 0.92, "Si": 0.0, "Hf": 0.08, "Y": 0.01, "Eu": 0.0}, "lowest_empty_state_shares": {"O": 0.15, "Si": 0.0, "Hf": 0.85, "Y": 0.0, "Eu": 0.0}, "threshold_shift_V": -0.978, "largest_force_left_eV_per_angstrom": 0.119, "dopants": {"Eu": {"effective_coordination_number": 5.3, "oxygen_bond_angstrom": 2.317, "share_of_its_oxygens_on_Si": 0.62, "share_of_its_oxygens_on_Hf": 0.31}, "Y": {"effective_coordination_number": 5.39, "oxygen_bond_angstrom": 2.266, "share_of_its_oxygens_on_Si": 0.4, "share_of_its_oxygens_on_Hf": 0.6}}, "Si_O_Si_bridges": 42, "oxygens_on_one_Si": 12, "O_O_bonds": 0}, "structure_from_the_learned_potentials": {"cell_angstrom": [10.5, 10.5, 29.0], "elements": "O O O O O O O O O O Si O O Si O Si O Si Si Si O O Si O Si Si O O O O O O O O O Si Si Si Si O O O O Si Si Si Si O O O O O O Si O Si Si Si O Si Si O O O Si O O O O O O O Hf O O Hf O O O Hf Hf O Hf O Hf Hf Hf Hf O Hf O O Hf O O O Hf Hf Hf O O O O O O O O O O O O Hf Hf O Hf Hf O O O Hf O O Hf O O O O O Hf O O O O O O Hf O O Hf O O O O Hf O Y O Y Eu Y Y Y O O O O O O Y O Eu O O O", "tags": "00000010100110011001011100111000000101111111001101010010101110101011111111121122221111221121212211222221111222121122121111112121212212212211222211111111111111111111", "positions_angstrom": [[5.554, 1.892, 6.128], [6.562, 4.452, 5.619], [10.26, 9.547, 7.565], [0.335, 1.472, 8.684], [4.855, 10.169, 7.492], [3.696, 0.195, 5.151], [0.338, 4.34, 9.834], [0.95, 10.071, 5.238], [0.912, 8.251, 12.362], [6.982, 8.707, 7.593], [5.445, 3.518, 6.422], [6.09, 7.804, 14.692], [4.524, 0.91, 11.382], [2.313, 3.588, 6.055], [0.058, 5.784, 7.831], [3.571, 6.976, 9.587], [3.929, 4.92, 13.407], [0.138, 5.9, 6.216], [1.889, 1.726, 8.287], [6.686, 8.33, 13.252], [4.656, 7.613, 8.397], [2.475, 5.984, 8.849], [3.099, 4.373, 14.702], [8.157, 3.721, 9.188], [2.177, 0.62, 5.612], [10.296, 10.442, 8.894], [7.022, 4.595, 12.865], [1.991, 1.589, 12.033], [9.328, 2.543, 11.087], [8.821, 9.131, 5.534], [3.919, 3.954, 5.964], [5.776, 3.847, 8.012], [0.394, 7.495, 5.866], [2.238, 0.575, 7.22], [6.264, 9.827, 5.352], [5.78, 10.424, 11.236], [7.304, 8.705, 5.98], [3.241, 1.88, 11.094], [0.887, 5.76, 9.195], [9.281, 2.771, 17.22], [8.884, 0.235, 9.646], [6.505, 5.434, 10.224], [2.779, 8.223, 10.276], [3.323, 4.878, 11.857], [7.601, 5.665, 6.062], [6.919, 4.729, 8.816], [8.735, 0.926, 11.125], [5.708, 9.344, 12.471], [7.612, 5.646, 7.684], [4.002, 6.055, 10.899], [9.173, 5.46, 5.615], [9.753, 0.372, 12.231], [2.057, 3.175, 7.603], [10.387, 9.056, 6.022], [0.689, 9.644, 9.99], [5.102, 0.3, 6.008], [7.322, 5.624, 11.643], [5.566, 8.991, 8.358], [1.736, 5.051, 12.14], [1.208, 8.323, 10.754], [9.322, 3.96, 10.266], [7.103, 7.134, 5.525], [8.008, 9.116, 13.845], [1.957, 2.213, 5.189], [8.055, 3.787, 13.867], [1.336, 4.87, 5.705], [5.783, 9.547, 9.863], [7.15, 7.127, 12.222], [3.724, 3.444, 11.215], [0.452, 6.993, 10.153], [2.883, 1.62, 9.528], [7.147, 0.79, 11.394], [1.548, 5.346, 17.163], [8.72, 4.504, 19.308], [7.788, 9.744, 19.861], [1.352, 7.264, 22.316], [1.398, 3.354, 17.525], [6.475, 4.268, 17.908], [8.351, 5.899, 23.792], [10.102, 4.599, 23.421], [4.854, 2.015, 22.319], [4.854, 5.896, 23.788], [10.343, 2.901, 19.064], [1.569, 9.893, 15.748], [3.098, 0.736, 19.365], [10.115, 6.356, 19.607], [6.6, 9.848, 23.418], [6.604, 4.603, 23.419], [7.533, 3.765, 15.419], [6.811, 5.294, 19.813], [6.6, 8.375, 22.026], [0.916, 4.603, 19.726], [1.351, 2.013, 22.32], [3.148, 5.549, 18.467], [1.35, 8.704, 23.841], [8.349, 0.646, 23.796], [3.036, 7.672, 19.008], [9.588, 10.348, 19.878], [10.099, 9.85, 23.419], [3.102, 3.125, 22.035], [10.102, 3.125, 22.033], [8.348, 8.705, 23.838], [4.855, 3.456, 23.845], [2.149, 9.512, 18.862], [1.417, 7.146, 20.245], [4.958, 4.741, 20.295], [6.39, 6.711, 18.555], [4.848, 0.646, 23.791], [10.102, 8.375, 22.029], [3.101, 8.376, 22.029], [9.292, 9.742, 16.242], [8.351, 7.263, 22.314], [3.094, 4.286, 20.071], [8.933, 1.806, 20.053], [4.85, 7.264, 22.314], [3.103, 4.599, 23.421], [1.475, 1.951, 20.165], [1.352, 5.895, 23.789], [3.346, 1.122, 17.353], [8.112, 8.181, 15.715], [8.259, 6.891, 20.273], [0.132, 0.598, 18.246], [8.345, 4.574, 17.136], [9.949, 7.579, 14.871], [8.352, 3.456, 23.846], [4.049, 2.546, 19.469], [10.099, 5.847, 21.833], [8.871, 5.254, 11.204], [8.352, 2.013, 22.321], [4.711, 7.701, 20.208], [1.351, 3.453, 23.849], [3.094, 0.598, 21.834], [6.735, 8.91, 17.177], [3.102, 5.848, 21.835], [10.097, 0.597, 21.836], [0.573, 9.174, 17.348], [4.851, 8.704, 23.842], [6.599, 0.598, 21.835], [6.306, 8.677, 19.204], [4.188, 7.916, 17.318], [1.348, 0.645, 23.793], [6.603, 5.848, 21.831], [6.604, 3.126, 22.032], [3.1, 9.851, 23.419], [8.202, 2.215, 13.61], [5.498, 6.34, 16.575], [2.334, 2.951, 14.604], [10.437, 9.633, 13.984], [4.97, 2.79, 17.312], [8.27, 1.432, 15.698], [0.383, 6.184, 13.446], [1.463, 1.622, 16.174], [9.968, 8.458, 18.938], [1.531, 7.366, 17.491], [1.887, 5.471, 15.131], [10.097, 5.65, 17.559], [4.866, 10.162, 18.964], [7.722, 6.3, 16.25], [4.79, 9.951, 16.682], [4.136, 4.445, 15.988], [0.264, 2.426, 12.962], [9.586, 4.415, 13.766], [6.092, 1.23, 16.366], [10.392, 1.289, 14.747]]}, "structure_after_r2SCAN": {"cell_angstrom": [10.5, 10.5, 29.0], "elements": "O O O O O O O O O O Si O O Si O Si O Si Si Si O O Si O Si Si O O O O O O O O O Si Si Si Si O O O O Si Si Si Si O O O O O O Si O Si Si Si O Si Si O O O Si O O O O O O O Hf O O Hf O O O Hf Hf O Hf O Hf Hf Hf Hf O Hf O O Hf O O O Hf Hf Hf O O O O O O O O O O O O Hf Hf O Hf Hf O O O Hf O O Hf O O O O O Hf O O O O O O Hf O O Hf O O O O Hf O Y O Y Eu Y Y Y O O O O O O Y O Eu O O O", "tags": "00000010100110011001011100111000000101111111001101010010101110101011111111121122221111221121212211222221111222121122121111112121212212212211222211111111111111111111", "positions_angstrom": [[5.554, 1.892, 6.128], [6.562, 4.452, 5.619], [10.26, 9.547, 7.565], [0.335, 1.472, 8.684], [4.855, 10.169, 7.492], [3.696, 0.195, 5.151], [0.429, 4.338, 9.8], [0.95, 10.071, 5.238], [1.193, 8.309, 12.288], [6.982, 8.707, 7.593], [5.445, 3.518, 6.422], [6.419, 8.077, 14.611], [4.619, 0.861, 11.342], [2.313, 3.588, 6.055], [0.058, 5.784, 7.831], [3.578, 6.959, 9.47], [4.332, 5.149, 13.088], [0.138, 5.9, 6.216], [1.889, 1.726, 8.287], [7.032, 8.367, 13.131], [4.656, 7.613, 8.397], [2.475, 6.019, 8.697], [3.754, 4.589, 14.499], [8.185, 3.71, 9.081], [2.177, 0.62, 5.612], [10.296, 10.442, 8.894], [7.234, 4.714, 12.896], [2.107, 1.393, 12.067], [9.454, 2.565, 10.926], [8.821, 9.131, 5.534], [3.919, 3.954, 5.964], [5.776, 3.847, 8.012], [0.394, 7.495, 5.866], [2.238, 0.575, 7.22], [6.264, 9.827, 5.352], [5.951, 10.49, 11.179], [7.304, 8.705, 5.98], [3.312, 1.776, 11.084], [0.931, 5.771, 9.156], [10.04, 3.182, 16.908], [8.902, 0.203, 9.657], [6.509, 5.363, 10.237], [2.861, 8.232, 10.172], [3.463, 4.853, 11.736], [7.601, 5.665, 6.062], [6.919, 4.729, 8.816], [8.831, 1.006, 11.094], [6.089, 9.496, 12.459], [7.612, 5.646, 7.684], [4.014, 5.972, 10.68], [9.173, 5.46, 5.615], [9.843, 0.477, 12.2], [2.057, 3.175, 7.603], [10.387, 9.056, 6.022], [0.744, 9.653, 9.95], [5.102, 0.3, 6.008], [7.418, 5.644, 11.58], [5.566, 8.991, 8.358], [1.897, 4.991, 12.186], [1.315, 8.339, 10.67], [9.371, 3.969, 10.126], [7.103, 7.134, 5.525], [8.555, 8.831, 13.525], [1.957, 2.213, 5.189], [8.402, 4.09, 13.852], [1.336, 4.87, 5.705], [5.873, 9.556, 9.845], [7.18, 7.162, 12.036], [3.736, 3.357, 11.19], [0.542, 6.992, 10.144], [2.876, 1.574, 9.529], [7.222, 1.001, 11.297], [2.3, 5.582, 17.025], [9.505, 4.863, 18.993], [8.616, 10.092, 19.413], [2.136, 7.597, 21.894], [2.165, 3.581, 17.231], [7.225, 4.552, 17.718], [9.136, 6.232, 23.37], [10.886, 4.932, 22.999], [5.638, 2.348, 21.897], [5.638, 6.229, 23.366], [11.125, 3.284, 18.73], [2.313, 10.161, 15.342], [3.918, 1.001, 18.96], [10.856, 6.743, 19.215], [7.384, 10.181, 22.996], [7.389, 4.936, 22.997], [7.88, 3.962, 15.387], [7.587, 5.61, 19.47], [7.384, 8.708, 21.604], [1.733, 5.015, 19.235], [2.135, 2.346, 21.898], [4.013, 5.885, 18.144], [2.135, 9.037, 23.419], [9.134, 0.979, 23.374], [3.784, 8.052, 18.694], [10.418, 10.681, 19.408], [10.884, 10.183, 22.997], [3.887, 3.458, 21.613], [10.886, 3.458, 21.611], [9.133, 9.038, 23.416], [5.639, 3.788, 23.423], [2.85, 9.85, 18.494], [2.148, 7.516, 19.859], [5.775, 4.973, 20.017], [7.194, 7.027, 18.212], [5.632, 0.979, 23.369], [10.886, 8.708, 21.607], [3.886, 8.709, 21.607], [9.914, 10.138, 15.732], [9.135, 7.596, 21.892], [3.959, 4.584, 19.689], [9.729, 2.118, 19.63], [5.635, 7.597, 21.892], [3.887, 4.932, 22.999], [2.196, 2.256, 19.755], [2.137, 6.228, 23.367], [4.166, 1.334, 16.958], [8.782, 8.475, 15.483], [9.021, 7.272, 19.88], [0.794, 0.814, 17.696], [9.05, 4.915, 16.86], [10.865, 8.02, 15.102], [9.137, 3.789, 23.424], [4.804, 2.841, 19.044], [10.883, 6.18, 21.411], [8.924, 5.242, 11.061], [9.136, 2.346, 21.899], [5.508, 7.957, 19.841], [2.135, 3.786, 23.426], [3.878, 0.93, 21.412], [7.499, 9.212, 16.88], [3.886, 6.181, 21.413], [10.882, 0.93, 21.414], [1.24, 9.283, 16.793], [5.635, 9.037, 23.42], [7.383, 0.931, 21.413], [7.096, 8.991, 18.884], [4.94, 8.246, 17.062], [2.133, 0.978, 23.371], [7.388, 6.18, 21.409], [7.389, 3.459, 21.61], [3.884, 10.184, 22.997], [8.808, 2.582, 13.503], [6.136, 6.595, 16.352], [3.22, 3.089, 14.425], [11.189, 10.062, 13.681], [5.83, 3.035, 16.835], [9.06, 1.686, 15.582], [0.87, 6.457, 13.602], [2.212, 1.832, 15.902], [10.695, 8.723, 18.449], [2.345, 7.617, 17.174], [2.49, 5.596, 14.967], [10.825, 5.966, 17.204], [5.609, 10.412, 18.686], [8.412, 6.559, 15.845], [5.528, 10.149, 16.216], [4.876, 4.792, 15.67], [0.552, 2.853, 12.7], [9.838, 4.913, 13.799], [6.884, 1.343, 15.976], [11.074, 1.686, 14.495]]}, "run_times": ["melt and quench of 2 cells with the learned potential PET-MAD, 64 runs (164 atoms): 2,312 to 5,777 s each on 4 vCPUs (AMD EPYC, Intel Xeon).", "r²SCAN relaxation in VASP, 128 runs (164 atoms): 1,114 to 4,416 s each on 16 vCPUs (AMD EPYC, Intel Xeon).", "HSE06 single point in VASP, 4 runs (164 atoms): 1,417 to 2,151 s each on 16 vCPUs (AMD EPYC)."]}